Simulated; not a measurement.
{"formula": "Ag3Bi4S8", "space_group": "C2/m", "property": "electric field gradients and quadrupole couplings", "method": {"name": "r²SCAN", "program": "dft", "known_error": "In our tests on 74 crystals, 83 quadrupole couplings of various elements lay typically 10% from the measured ones, and within 25% four times in five, though small ones can be far off."}, "notes": ["The gradients are for atoms at rest. Vzz is the tensor's principal value of largest size. A coupling is the size of eQVzz/h, for the isotope's tabulated quadrupole moment Q (Stone, IAEA, INDC(NDS)-0833, 2021, and for Bi arXiv:2503.19488). A site's number counts its element's sites in the structure's order. The gradients are calculated with harder PAW data than usual, which can change the gradients at elements other than Bi by about a tenth.", "Spin–orbit coupling is left out, which can move the gradients at and beside Bi. In our tests it moved some heavy elements' by next to nothing, and Bi's in Bi₂Se₃ by over half."], "caution": "Some of these results are doubtful; see the notes after them.", "structure": {"cell": {"a": 11.002, "b": 11.197, "c": 7.849, "beta": 133.65}, "sites": [["Ag", "2a", 0, 0, 0], ["Ag", "4e", 0.25, 0.25, 0], ["Bi", "2b", 0, 0.5, 0], ["Bi", "2c", 0, 0, 0.5], ["Bi", "4f", 0.25, 0.25, 0.5], ["S", "4g", 0, 0.2477, 0], ["S", "4h", 0, 0.2501, 0.5], ["S", "4i", 0.2409, 0, 0.9935], ["S", "4i", 0.257, 0, 0.5004]], "relaxed_in": "r²SCAN", "starting_structure": "a calculated one from the Alexandria database"}, "values": {"sites": {"Ag1": {"Vzz_1e21_V_per_m2": -3.9, "asymmetry": 0.39}, "Ag2": {"Vzz_1e21_V_per_m2": null}, "Bi1": {"Vzz_1e21_V_per_m2": -12.7, "asymmetry": 0.14, "Vzz_axis": "towards a neighbouring S", "isotope": "209Bi", "quadrupole_coupling_size_MHz": 129, "highest_NQR_line_MHz": 21.5}, "Bi2": {"Vzz_1e21_V_per_m2": -16.2, "asymmetry": 0.77, "Vzz_axis": "towards a neighbouring S", "isotope": "209Bi", "quadrupole_coupling_size_MHz": 166, "highest_NQR_line_MHz": 26.2}, "Bi3": {"Vzz_1e21_V_per_m2": -10.8, "asymmetry": 0.41, "Vzz_axis": "at 19° to its shortest bond (to S)", "isotope": "209Bi", "quadrupole_coupling_size_MHz": 110, "highest_NQR_line_MHz": 18.1}, "S1": {"Vzz_1e21_V_per_m2": 4.27, "asymmetry": 0.53, "isotope": "33S", "quadrupole_coupling_size_MHz": 7.17, "highest_NQR_line_MHz": 3.75}, "S2": {"Vzz_1e21_V_per_m2": 6.4, "asymmetry": 0.14, "isotope": "33S", "quadrupole_coupling_size_MHz": 10.7, "highest_NQR_line_MHz": 5.39}, "S3": {"Vzz_1e21_V_per_m2": -4.68, "asymmetry": 0.42, "isotope": "33S", "quadrupole_coupling_size_MHz": 7.86, "highest_NQR_line_MHz": 4.04}, "S4": {"Vzz_1e21_V_per_m2": 5.24, "asymmetry": 0.96, "isotope": "33S", "quadrupole_coupling_size_MHz": 8.78, "highest_NQR_line_MHz": 5.02}}}, "ground_state": {"method": "r²SCAN", "program": "dft", "energy_above_hull_meV_per_atom": 80, "magnetic_order": "none"}, "notes_on_the_results": {"notes": ["In 10²¹ V/m², Vzz comes out as +0.65 (asymmetry 0.55) at Ag2. That isn't given as a value, since it changes much with the k-points.", "At Bi3, a coarser mesh of k-points changes the gradient by 7%.", "By Löwdin's projections, Bi1's p orbital along the axis of Vzz holds 0.76 electrons, and the two across it 0.72 each on average; Bi2's p orbital along the axis of Vzz holds 0.76 electrons, and the two across it 0.71 each on average; Bi3's p orbital along the axis of Vzz holds 0.74 electrons, and the two across it 0.71 each on average. These counts move charge from anions to cations, so they compare only between sites with like neighbours, and to about 0.03 electron. In our tests an imbalance of under 0.2 electron followed the gradient poorly.", "At Ag1, S1, S2, S3 and S4, a coarser mesh of k-points may change the gradient by up to a quarter, or by 0.04 × 10²¹ V/m² where it is small.", "Where the asymmetry is near 1, Vzz's sign and axis say little."]}, "run_times": {"this_property": ["r²SCAN single point with electric field gradients, 2 runs (15 atoms, 800 eV cutoff): 31 s (300 k-points) and 2.0 min (8×8×8 k-mesh) on 16 vCPUs.", "r²SCAN single point (15 atoms, 300 k-points): 39 s on 16 vCPUs (Intel Xeon).", "Together these used 50 vCPU-minutes."]}}